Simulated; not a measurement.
{"formula": "SrPd5", "space_group": "P6/mmm", "property": "surface energy and work function", "of": {"face": "(0 0 0 1)", "terminations": ["SrPd2, with 3 Pd at 2.20 Å beneath it as cut", "3 Pd, with SrPd2 at 2.20 Å beneath it as cut"]}, "method": {"name": "r²SCAN on a slab", "program": "dft", "known_error": "In our r²SCAN tests, work functions were 0.2 eV too low on average and up to 0.7 (37 faces of 16 crystals), and five elements' mean surface energies within 21% of measurement; compounds' are untested."}, "notes": ["The surface stress is rough: in our test on one face of a metal, it went from 0.8 to 1.9 N/m with the mesh and the thickness.", "The cut breaks 23.7 Pd–Pd (2.70 Å) and 23.7 Sr–Pd (3.48 Å) bonds per nm², for the two new faces together.", "The slab's two sides differ, so its energy and stress are their means, and any pair of numbers is in the order of the terminations.", "The slab is bare and stoichiometric. A learned potential (PET-OMat) chose its cut and starting positions, from which r²SCAN relaxed it, with its middle held. A reconstruction may have been missed, and no other thickness was tried."], "values": {"mean_surface_energy_J_per_m2": 1.46, "work_function_eV": [3.83, 5.04], "mean_tensile_surface_stress_averaged_over_directions_N_per_m": 1.1, "outer_atoms_move_out_from_slab_middle_A": [{"Sr": -0.29, "Pd": 0.03}, {"Pd": -0.05}]}, "structure": {"cell": {"a": 5.405, "c": 4.399}, "sites": [["Sr", "1a", 0, 0, 0], ["Pd", "2c", "1/3", "2/3", 0], ["Pd", "3g", 0.5, 0, 0.5]], "relaxed_in": "r²SCAN", "starting_structure": "a measured one from the Crystallography Open Database", "slab": {"atoms": 24, "thickness_A": 17.6, "surface_cell": {"a": 5.41, "b": 5.41, "gamma": 120.0}}}, "ground_state": {"method": "r²SCAN", "program": "dft", "energy_above_hull_meV_per_atom": 0, "magnetic_order": "none"}, "run_times": {"this_property": ["The learned potential PET-OMat, first guess at the structure, which DFT may not use (6 atoms): 13 s on 4 vCPUs (AMD EPYC).", "The learned potential PET-OMat, screening and relaxations of candidate slabs, 3 runs (at most 112 atoms): from 35 s (1 face) to 2.5 min (12 faces) on 16 vCPUs, summing to 4.2 min.", "r²SCAN relaxation in a fixed cell, 5 runs (cell with vacuum, 4 steps): from 18 s (24 atoms, 49 k-points) to 2.8 min (60 atoms, 24 k-points) on 16 vCPUs (AMD EPYC), summing to 7.0 min.", "r²SCAN single point, 6 runs: from 19 s (24 atoms, 100 k-points, cell with vacuum) to 4.1 min (60 atoms, 48 k-points, cell with vacuum) on 16 vCPUs (AMD EPYC), summing to 9.3 min.", "r²SCAN single point, 3 runs (6 atoms): from 13 s (1,500 k-points) to 44 s (2,100 k-points) on 4 vCPUs (AMD EPYC), summing to 93 s.", "Together these used 5.6 vCPU-hours.", "These runs were for 5 cuts of its faces together."]}}